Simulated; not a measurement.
{"formula": "PdPtCu2", "space_group": "P4/mmm", "property": "orbital make-up of the electronic states", "method": {"name": "r²SCAN, with Löwdin's projections of the states", "program": "our DFT code", "known_error": "In our tests on 61 crystals, our DFT code and VASP agreed within 0.05 eV on a centre and 1 point on a share nine times in ten, but another choice of orbitals often changes a share by 10 to 60% of itself, and typically moves a centre by 0.1 eV, or by 0.3 for an early metal's d and 0.7 for a metal's p."}, "notes": ["Our DFT code projects the states on free atoms' orbitals, made orthogonal by Löwdin's method, and our own script averages over energy, so counts and shares are approximate.", "A shell's centre is the mean energy of the middle 80% of its filled states, over all its element's atoms, and its marks are the means around their 10% and 90% points. Its count includes its share of the bonds, so a formally empty shell has one too.", "Energies are from the Fermi level, and states are counted down to −12 eV. A shell may have gaps between its marks, so its centre is a mean and needn't be a level. Weight in a distant band can pull a mark far out, and the centre too.", "Densities of states are of both spins, and are converged to about 5%, except beside narrow peaks and in dips. Those at the Fermi level are averaged over about 0.1 eV, so beside a steep edge they take in its tail.", "The rest of the states lies in shells that aren't named, such as most elements' outer s, or in no orbital, as between the atoms. Most metals' empty p shells aren't projected on, so their neighbours' counts and shares take in part of that weight.", "These states are calculated without spin–orbit coupling, which would split Pt 5d."], "caution": "The crystal's structure or ground state is in some doubt; see the notes after the results.", "structure": {"cell": {"a": 3.914, "c": 3.486}, "sites": [["Pd", "1a", 0, 0, 0], ["Pt", "1c", 0.5, 0.5, 0], ["Cu", "2e", 0, 0.5, 0.5]], "relaxed_in": "r²SCAN", "starting_structure": "a calculated one from the Alexandria database"}, "values": {"filled_shells": {"Pd 4d": {"electrons_per_atom": 9.4, "centre_eV": -2.66, "lower_mark_eV": -4.9, "upper_mark_eV": -0.6}, "Pt 5d": {"electrons_per_atom": 9.2, "centre_eV": -2.83, "lower_mark_eV": -5.0, "upper_mark_eV": -0.5}, "Cu 3d": {"electrons_per_atom": 9.7, "centre_eV": -2.23, "lower_mark_eV": -4.0, "upper_mark_eV": -0.8}}, "states_at_the_fermi_level_per_eV_per_atom": 0.67, "mean_states_per_eV_per_atom_in_ranges_from_the_fermi_level": {"−1.5 to 0 eV": 1.91, "−0.3 to 0 eV": 1.25, "0 to 0.3 eV": 0.43, "0 to 1.5 eV": 0.29}, "shares_at_the_fermi_level_percent": {"Pt 5d": 32, "Cu 3d": 28, "Pd 4d": 21, "the rest": 19}, "states_at_the_fermi_level_per_eV_per_atom_of_its_element": {"Pd 4d": 0.56, "Pt 5d": 0.85, "Cu 3d": 0.38}}, "ground_state": {"method": "r²SCAN", "program": "our DFT code", "energy_above_hull_meV_per_atom": 19, "magnetic_order": "none"}, "notes_on_the_results": {"notes": ["Within 1.5 eV of the Fermi level the density of states, per eV and atom and averaged over about 0.1 eV, is highest (2.92) at −1.30 eV. Within 1.5 eV of the Fermi level it is lowest (0.20) at the upper end of that range.", "The remaining notes are on the crystal's structure and ground state.", "Another structure of this formula, one from Alexandria in space group Cmmm, lies 9 meV per atom below the crystal."]}, "run_times": {"this_property": ["Our DFT code, r²SCAN single point with density of states (4 atoms, 810 k-points, 5,491-point k-mesh for the density of states): 27 s on 4 vCPUs (Intel Xeon)."]}}